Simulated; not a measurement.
{"formula": "Rb4ZnSi2O7", "space_group": "P-1", "property": "effective masses", "method": {"name": "r²SCAN without spin–orbit coupling or phonons, as the bare bands' conductivity masses, averaged over each edge's carriers at 300 K", "program": "The DFT code and BoltzTraP2 26.3.1", "known_error": "We have no test on bands as narrow as its holes', whose masses depend strongly on the functional, and whose real carriers often hop as small polarons, while in our tests the electrons' masses of 12 semiconductors were 8% off HSE06's."}, "notes": ["A carrier's mass is the harmonic mean over directions.", "The distance to the next band is the least at one k-point, among the states within 0.1 eV of the edge.", "Values are capped at 50 mₑ. A heavier mass is only rough, and the interpolation's noise can make it far too light.", "Coordinates of k are in the reciprocal axes of the conventional cell.", "The remaining notes are on the crystal's structure and ground state.", "The gap in r²SCAN is typically 20 to 30% too narrow, by our tests."], "values": {"electron_mass_mₑ": 0.53, "electron_masses_by_direction_mₑ": {"at 20° from [111]": 0.49, "at 13° from [1−11]": 0.52, "at 10° from [10−1]": 0.59}, "electron_density_of_states_mass_mₑ": 0.52, "effective_density_of_conduction_states_at_300_K_per_cm3": 9.4e+18, "conduction_bottom_at": "Γ", "distance_to_the_next_conduction_band_eV": 1.81, "hole_mass_mₑ": 9.2, "hole_masses_by_direction_mₑ": {"along [011]": 3.8, "at 19° from the normal to the bc plane": 20, "at 12° from [1−11]": "over 50"}, "hole_density_of_states_mass_mₑ": 15, "effective_density_of_valence_states_at_300_K_per_cm3": 1.4e+21, "valence_top_at": "zone-boundary point k = (0, 0, 0.5)", "distance_to_the_next_valence_band_eV": 0.42}, "structure": {"cell": {"a": 6.365, "b": 6.985, "c": 7.131, "alpha": 113.31, "beta": 101.37, "gamma": 106.73}, "sites": [["Rb", "2i", 0.1847, 0.4295, 0.7804], ["Rb", "2i", 0.4191, 0.9533, 0.7154], ["Zn", "1a", 0, 0, 0], ["Si", "2i", 0.2841, 0.4217, 0.2761], ["O", "1h", 0.5, 0.5, 0.5], ["O", "2i", 0.0345, 0.2641, 0.2753], ["O", "2i", 0.2891, 0.6444, 0.2596], ["O", "2i", 0.3177, 0.2325, 0.0676]], "relaxed_in": "r²SCAN", "starting_structure": "a calculated one from the Open Quantum Materials Database"}, "ground_state": {"method": "r²SCAN", "program": "dft", "energy_above_hull_meV_per_atom": 63, "magnetic_order": "none"}, "notes_on_the_results": {"notes": ["Holes, whose edge lies at the zone-boundary point k = (0, 0, 0.5): 3.82 mₑ along [011], 19.8 at 19° from the normal to the bc plane and 77 at 12° from [1−11], with a harmonic mean of 9.23. Their density-of-states mass, with all bands and valleys, is 14.8 mₑ. At the edge's own wavevector, the next band lies 0.58 eV lower. Among the states within 0.1 eV of the edge, that vertical distance falls to about 0.42 eV."]}, "run_times": {"this_property": ["r²SCAN single point with band energies, 5 runs (14 atoms, 48 k-points): from 9 s (bands at 220 k-points) to 28 s (bands at 301 k-points) on 16 vCPUs (Intel Xeon), summing to 76 s.", "r²SCAN single point with band energies (14 atoms, 48 k-points, bands at 1 k-point): 12 s on 4 vCPUs (Intel Xeon).", "BoltzTraP2, band interpolation and Boltzmann transport (14 atoms, 2 bands, 587 irreducible k-points): 6 s on 4 vCPUs (Intel Xeon).", "Together these used 21 vCPU-minutes."]}}